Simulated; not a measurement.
{"subject": "Diffusion of one Cu adatom on two layers of pseudomorphic Ru on Rh(111)", "series": ["Adatoms on two layers of pseudomorphic Ru on Rh(111), in which the adatom changes", "Cu adatoms on Rh(111), with a pseudomorphic cap beneath them, in which the cap changes"], "substrate": "The cell has Rh₄₈Ru₃₂ and one adatom, in 10.69 × 10.69 Å at 60°, and is 24.1 Å high. It was cut from the fcc crystal (a = 3.780 Å in PBEsol), with close-packed rows along x, and its lowest 32 atoms are held. The added element's arrangement is a chosen model, begun on the sites that continue the metal's own stacking, and wasn't compared with others, such as mixed, clustered or misfitted ones. The clean slab was relaxed in each semilocal method, also from one random shake, which found nothing lower by over 0.02 eV. No other reconstruction was tried, whatever the real face does.", "method": {"PBEsol": "Plane-wave PAW in the DFT code, with a cutoff of 420 eV (the middle of a smooth one), 3 × 3 k-points centred on Γ, Gaussian smearing of 0.15 eV extrapolated to zero, and a dipole correction. Sites and saddles were run without spin, unless a test of each found a lower magnetic state. Each site and saddle is converged to 0.03 eV/Å on DFT's own forces, and each saddle's DFT curvature along its path is negative or nearly zero, unless a doubt says otherwise. Forces had an SCF tolerance of 1e-6 eV an atom, which is looser than the default. Each energy had the default, and the program's search for lower electronic states. In a magnetic slab that search keeps the order of the slab's moments.", "r²SCAN+rVV10": "Converged in the same way at its own lattice constant (+0.2%), with a cutoff of 450 eV. Its points began at PBEsol's, and it had no search of its own for other sites or paths.", "RPBE": "Converged in the same way at its own lattice constant (+1.9%), with a cutoff of 420 eV. Its points began at PBEsol's, and it had no search of its own for other sites or paths.", "search": "The learned potential PET-MAD-S v1.6.0 and then PET-OMAD-S v1.0.0, corrected to this case's 12 PBEsol points, proposed the structures. From 6 unlike places it found 2 sites and traced 2 paths between sites, and 4 exchanges with one surface atom, of which DFT followed the lowest if it came within about 0.6 eV of the hops. Every energy here is DFT's, but which sites a saddle joins, and the stability of each point in other directions, rest on that corrected potential. An exchange that DFT didn't follow can still end far below the adatom's lowest site.", "left_out": "The energies have no zero-point or thermal part, and no spin–orbit coupling. The cell is neutral, and the surface has no defects but those named."}, "known_errors": ["No measurement on a strained, capped, alloyed or partly covered metal was compared. Against 87 measured barriers on flat faces, mostly of metals, r²SCAN+rVV10's median error is 26% (0.08 eV), more often too high than too low, which misses our mark of 20%. Between cases that share an adatom or a substrate and differ by over 0.1 eV, it has the right order in 169 of 186 pairs, with a mean error of 47% of the mean difference. The measurements have errors too, and those of different laboratories sometimes differ severalfold. On the 67 that all three have, the median errors are 25% in r²SCAN+rVV10, 26% in PBEsol and 19% in RPBE.", "Against 26 measured adsorption energies of metal atoms, nearly all on metals, r²SCAN+rVV10's median error is 26% (0.53 eV; always guessing the measured median gives 15%), and it binds too strongly in 21. That misses our mark of 10%.", "A harder search from other starts, begun on another potential, was made for 24 random cases of this sort. It changed none of 31 barriers by over 0.03 eV, and 2 more had a value in only one of the searches. Rearranged structures are only met by chance, and it met one over 0.1 eV below the usual search's lowest in 1 of those cases. In one its lowest site was 1.6 eV (20%) higher.", "In 15 random cases on flat metals, two more layers with a finer k-mesh and more vacuum changed barriers by a mean of 0.01 eV (2% of their mean size) and at most 0.03 eV, and adsorption energies by a mean of 0.04 eV (1% or less of their mean size) and at most 0.14 eV. In 1 case the larger cell gave no barrier. In one more the two cells' lowest sites were unlike structures, 2.8 eV apart.", "In 11 random cases on flat metals, a wider cell changed barriers by a mean of 0.01 eV (3% of their mean size) and at most 0.07 eV, and adsorption energies by a mean of 0.04 eV (1% of their mean size) and at most 0.11 eV. In one more the two cells' lowest sites were unlike structures, 1.1 eV apart."], "meanings": "An adsorption energy is from the clean slab and the free atom, and is negative where the atom binds. A barrier for hopping is the highest saddle on the lowest route that was found from the adatom's lowest site to a copy of it, less that site's energy. A structure counts as rearranged, and not as a site, if an atom of the slab has left its place, or if the adatom lies over 2 Å below where it would touch the slab from above (by covalent radii).", "doubts": ["Some of these results are doubtful; see the notes after them."], "energies_eV": {"barrier for hopping, in the easiest direction": {"PBEsol": 0.115, "r²SCAN+rVV10": 0.114, "RPBE": 0.092}, "adsorption energy": {"PBEsol": -3.48, "r²SCAN+rVV10": -3.499, "RPBE": -2.675}}, "agreement_between_methods": ["The barrier for hopping spans 0.023 eV among these 3 methods, or 21% of their mean size.", "The adsorption energy spans 0.824 eV among these 3 methods, or 26% of their mean size.", "They agree on the sign of each energy that more than one of them gives."], "rates_per_second": {"about": "At 25, 100, 250 and 400 °C, for crossing one copy of that saddle from the site that its barrier counts from, by transition-state theory with no tunnelling or recrossing. Every method takes PBEsol's prefactors, which treat the adatom alone, on a held slab, as a quantum harmonic oscillator. The prefactors haven't been checked against measurements, and an error of 0.1 eV in a barrier changes a rate 49-fold at 25 °C and 5.6-fold at 400 °C.", "hopping, in the easiest direction": {"prefactor": "2.0e12, 2.0e12, 2.0e12, 2.0e12 (from vibrations of 2.5, 2.5 and 5.8 THz at the site, and 3.3 and 5.9 THz across the saddle)", "note": "The barrier is under 3 kT from 100 °C in RPBE, and from 250 °C in PBEsol and r²SCAN+rVV10. The motion is then no longer by separate hops, and the rate is only a scale.", "PBEsol": "2.2e10, 5.5e10, 1.5e11, 2.7e11", "r²SCAN+rVV10": "2.3e10, 5.6e10, 1.6e11, 2.7e11", "RPBE": "5.5e10, 1.1e11, 2.5e11, 4.0e11", "fastest_over_slowest": "2.4, 2, 1.7, 1.5"}}, "routes_in_PBEsol": {"barrier for hopping, in the easiest direction": "Routes of this height span the whole plane. On the corrected potential one of them has 2 moves, of 1.5 and 1.5 Å, and advances by (-1.3, -2.3) Å."}, "sites_and_saddles_in_PBEsol": {"lowest site": {"place": "an hcp hollow (above an atom of the second layer)", "nearest_neighbours_A": "3 Ru at 2.49", "height_over_the_clean_slab's_outermost_atom_A": 1.94, "most_displaced_atom_of_the_slab": "Ru, by 0.04 Å", "adatom's_Bader_charge_e": 0.06, "adatom's_Hirshfeld_moment_muB": 0.0, "change_in_the_work_function_eV": -0.31, "atoms_around_the_adatom_A": "Cu 0.00 0.00 0.00; Ru -1.37 0.79 -1.93; Ru 1.37 0.79 -1.93; Ru 0.00 -1.58 -1.93; Ru 0.00 3.09 -1.93; Ru -2.68 -1.55 -1.93; Ru 2.68 -1.55 -1.93; Ru 0.00 0.00 -3.99"}, "saddle of the hop": {"energy_over_the_lowest_site_eV": 0.115, "place": "a bridge", "nearest_neighbours_A": "2 Ru at 2.43", "height_over_the_clean_slab's_outermost_atom_A": 1.98, "most_displaced_atom_of_the_slab": "Ru, by 0.05 Å", "adatom's_Bader_charge_e": 0.06, "adatom's_Hirshfeld_moment_muB": 0.0, "change_in_the_work_function_eV": -0.33, "adatom's_rough_share_of_the_motion_along_the_path": 0.98, "atoms_around_the_adatom_A": "Cu 0.00 0.00 0.00; Ru 0.74 -1.18 -1.99; Ru -0.65 1.23 -1.99; Ru -1.95 -1.13 -1.95; Ru 2.03 1.17 -1.96; Ru -0.63 -3.45 -1.98; Ru -3.31 1.18 -1.98; Ru 3.39 -1.13 -1.98; Ru 0.71 3.51 -1.98; Ru 0.71 0.41 -4.04"}, "other site 1": {"energy_over_the_lowest_site_eV": 0.032, "place": "an fcc hollow (above no atom of the second layer)", "nearest_neighbours_A": "3 Ru at 2.51", "height_over_the_clean_slab's_outermost_atom_A": 1.96, "most_displaced_atom_of_the_slab": "Ru, by 0.04 Å", "adatom's_Bader_charge_e": 0.06, "adatom's_Hirshfeld_moment_muB": 0.0, "change_in_the_work_function_eV": -0.32, "atoms_around_the_adatom_A": "Cu 0.00 0.00 0.00; Ru 0.00 1.58 -1.95; Ru -1.36 -0.79 -1.95; Ru 1.37 -0.79 -1.95; Ru -2.67 1.54 -1.96; Ru 0.00 -3.08 -1.96; Ru 2.67 1.54 -1.96"}}, "clean_surface": {"work_function_eV": {"PBEsol": 5.03, "r²SCAN+rVV10": 5.01, "RPBE": 4.71}, "top_layer's_d_band_centre_from_the_Fermi_level_eV": {"PBEsol": {"Ru": -1.55}}, "largest_Hirshfeld_moment_of_an_atom_muB": {"PBEsol": 0.0, "r²SCAN+rVV10": 0.52, "RPBE": 0.0}}, "free_atom": {"moment_muB": {"PBEsol": 1.0, "r²SCAN+rVV10": 1.0, "RPBE": 1.0}}, "notes_on_the_results": {"doubts": ["The clean slab is magnetic in r²SCAN+rVV10 (up to 0.52 μB on an atom), but not in PBEsol and RPBE. That magnetism may be an error of the functional, which its values then carry."]}, "run_times": ["r²SCAN+rVV10 relaxation of a bulk metal in the DFT code (1 atoms): 9 s on 8 vCPUs (AMD EPYC).", "r²SCAN+rVV10 relaxation of a clean slab (80 atoms): 1,575 s on 16 vCPUs (AMD EPYC).", "PBEsol relaxation of a bulk metal in the DFT code (1 atoms): 8 s on 8 vCPUs (AMD EPYC).", "PBEsol relaxation of a clean slab, 2 runs (80 atoms): 64 to 502 s each on 16 vCPUs (AMD EPYC).", "search for sites and paths on the learned potential PET-MAD-S v1.6.0 (81 atoms): 213 s on 8 vCPUs (Intel Xeon).", "PBEsol single points that steer the search in the DFT code, 2 runs (81 atoms): 49 to 261 s each on 16 vCPUs (AMD EPYC, Intel Xeon 6975P-C).", "search for sites and paths on the learned potential PET-OMAD-S v1.0.0, corrected to the DFT points so far, 2 runs (81 atoms): 116 to 239 s each on 8 vCPUs (AMD EPYC).", "PBEsol points that settle a minimum, and its search for lower states, in the DFT code, 2 runs (81 atoms): 602 to 810 s each on 16 vCPUs (AMD EPYC 9755, Intel Xeon).", "PBEsol points that settle a saddle, and its search for lower states, in the DFT code (81 atoms): 340 s on 16 vCPUs (AMD EPYC 9R45).", "PBEsol single point of a clean slab, with the search for lower states, in the DFT code (80 atoms): 457 s on 16 vCPUs (AMD EPYC).", "PBEsol states of a free atom in the DFT code (1 atoms): 11 s on 8 vCPUs (AMD EPYC).", "PBEsol single points for the adatom's vibrations in the DFT code, 2 runs (81 atoms): 250 to 257 s each on 16 vCPUs (Intel Xeon, Intel Xeon 6975P-C).", "r²SCAN+rVV10 single point of a clean slab, with the search for lower states, in the DFT code (80 atoms): 581 s on 16 vCPUs (Intel Xeon).", "r²SCAN+rVV10 states of a free atom in the DFT code (1 atoms): 31 s on 8 vCPUs (AMD EPYC).", "r²SCAN+rVV10 points that settle a minimum, and its search for lower states, in the DFT code, 2 runs (81 atoms): 594 to 637 s each on 16 vCPUs (Intel Xeon).", "r²SCAN+rVV10 points that settle a saddle, and its search for lower states, in the DFT code (81 atoms): 997 s on 16 vCPUs (Intel Xeon).", "RPBE relaxation of a bulk metal in the DFT code (1 atoms): 8 s on 8 vCPUs (AMD EPYC).", "RPBE relaxation of a clean slab, 2 runs (80 atoms): 124 to 549 s each on 16 vCPUs (AMD EPYC, Intel Xeon).", "RPBE single point of a clean slab, with the search for lower states, in the DFT code (80 atoms): 344 s on 16 vCPUs (AMD EPYC).", "RPBE states of a free atom in the DFT code (1 atoms): 11 s on 8 vCPUs (AMD EPYC).", "RPBE points that settle a minimum, and its search for lower states, in the DFT code, 2 runs (81 atoms): 467 to 1,246 s each on 16 vCPUs (Intel Xeon).", "RPBE points that settle a saddle, and its search for lower states, in the DFT code (81 atoms): 484 s on 16 vCPUs (Intel Xeon)."]}